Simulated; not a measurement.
{"series": "β-Hydride elimination from X in AgX, in the gas", "what_changes": "the ligand X", "about": "These values are gathered from the members' own records, and the series may have further members that aren't given here. A pair of members is compared in the methods that have both. The methods disagree on it if two put it in opposite orders, each by more than any stated margin, and it's otherwise too close to tell if one is within that margin. Signs are counted likewise. A percentage is null where the mean size is within the margin. Agreement between methods doesn't show that they're right.", "quantities": [{"quantity": "the reaction's enthalpy at 298 K, in kJ/mol", "methods_and_checks": ["Single points, in Gaussian bases, on PBE0-D3(BJ) structures, with shared vibrational and spin–orbit terms. CCSD(T) is in a triple-zeta basis, with MP2's correction to quadruple zeta. A member may never have been made. The check that follows covers only the members that are marked as within it. On 16 measured enthalpies of reductive elimination (of H2, CH4, SiH4 or a halogen, mostly from groups 13 and 14), ωB97M-V is off by a mean of 11 kJ/mol (3.7%), and passes the marks that were set beforehand."], "members": [{"member": "AgEt (X = Et)", "ωB97M-V": 79.5, "PBE0-D3(BJ)": 99.9, "r²SCAN-D4": 96.5, "ωB97M(2)": 89.1, "CCSD(T)": 89.6}, {"member": "Ag(NMe2) (X = NMe2, dimethylamido)", "ωB97M-V": 28.1, "PBE0-D3(BJ)": 42.9, "r²SCAN-D4": 43.1, "ωB97M(2)": 36.2, "CCSD(T)": 35.9}, {"member": "Ag(NEtMe) (X = NEtMe, ethylmethylamido)", "ωB97M-V": 16.3, "PBE0-D3(BJ)": 28.3, "r²SCAN-D4": 28.7, "ωB97M(2)": 25.1, "CCSD(T)": 26.7}, {"member": "Ag(NEt2) (X = NEt2, diethylamido)", "ωB97M-V": 23.9, "PBE0-D3(BJ)": 35.9, "r²SCAN-D4": 37.1, "ωB97M(2)": 32.7, "CCSD(T)": 34.6}, {"member": "Ag(OMe) (X = OMe, methoxo)", "ωB97M-V": 40.1, "PBE0-D3(BJ)": 46.6, "r²SCAN-D4": 47.0, "ωB97M(2)": 41.2, "CCSD(T)": 35.8}, {"member": "Ag(OEt) (X = OEt, ethoxo)", "ωB97M-V": 22.5, "PBE0-D3(BJ)": 26.6, "r²SCAN-D4": 26.9, "ωB97M(2)": 25.6, "CCSD(T)": 23.2}], "agreement": {"margin": 4.0, "all methods": {"on_each_member's_sign": {"agree": 6, "disagree": 0}, "on_each_pair's_order": {"agree": 10, "disagree": 0, "too_close_to_tell": 5}}, "PBE0-D3(BJ) against ωB97M-V": {"on_each_member's_sign": {"agree": 6, "disagree": 0}, "on_each_pair's_order": {"agree": 12, "disagree": 0, "too_close_to_tell": 3}, "mean_difference": 11.6, "mean_absolute_difference_as_percent_of_the_mean_size": 33.2, "mean_absolute_difference_in_changes_between_members_as_percent_of_their_mean_size": 28.5}, "r²SCAN-D4 against ωB97M-V": {"on_each_member's_sign": {"agree": 6, "disagree": 0}, "on_each_pair's_order": {"agree": 12, "disagree": 0, "too_close_to_tell": 3}, "mean_difference": 11.5, "mean_absolute_difference_as_percent_of_the_mean_size": 32.7, "mean_absolute_difference_in_changes_between_members_as_percent_of_their_mean_size": 23.6}, "ωB97M(2) against ωB97M-V": {"on_each_member's_sign": {"agree": 6, "disagree": 0}, "on_each_pair's_order": {"agree": 12, "disagree": 0, "too_close_to_tell": 3}, "mean_difference": 6.58, "mean_absolute_difference_as_percent_of_the_mean_size": 18.8, "mean_absolute_difference_in_changes_between_members_as_percent_of_their_mean_size": 16.2}, "CCSD(T) against ωB97M-V": {"on_each_member's_sign": {"agree": 6, "disagree": 0}, "on_each_pair's_order": {"agree": 10, "disagree": 0, "too_close_to_tell": 5}, "mean_difference": 5.9, "mean_absolute_difference_as_percent_of_the_mean_size": 20.9, "mean_absolute_difference_in_changes_between_members_as_percent_of_their_mean_size": 28.5}}}, {"quantity": "the saddle point's enthalpy over the separate reactants at 298 K, in kJ/mol", "methods_and_checks": ["Single points, in Gaussian bases, on PBE0-D3(BJ) structures, with shared vibrational and spin–orbit terms. CCSD(T) is in a triple-zeta basis, with MP2's correction to quadruple zeta. A member may never have been made. The check that follows covers only the members that are marked as within it. A check on 9 measured activation energies (of β-hydride elimination from alkyls of B, Al and Ga, and of the decay of SiH4, Si2H6 and GeH4) missed its marks, as only 5 gave a saddle in PBE0. With ωB97M-V added for such saddles, 9 of the same cases give one, and ωB97M-V is off by a mean of 10 kJ/mol (6.3%), and most on Si2H6, whose saddle lies under its products. Its changes between like molecules are 83% off, and too few are clear for a verdict."], "members": [{"member": "AgEt (X = Et)", "ωB97M-V": 210.8, "PBE0-D3(BJ)": 225.6, "r²SCAN-D4": 226.2, "ωB97M(2)": 221.0, "CCSD(T)": 228.4}, {"member": "Ag(NMe2) (X = NMe2, dimethylamido)", "ωB97M-V": 138.6, "PBE0-D3(BJ)": 147.0, "r²SCAN-D4": 145.1, "ωB97M(2)": 147.6, "CCSD(T)": 152.9}, {"member": "Ag(NEtMe) (X = NEtMe, ethylmethylamido)", "ωB97M-V": 136.5, "PBE0-D3(BJ)": 145.8, "r²SCAN-D4": 144.6, "ωB97M(2)": 144.8, "CCSD(T)": 150.1}, {"member": "Ag(NEt2) (X = NEt2, diethylamido)", "ωB97M-V": 141.0, "PBE0-D3(BJ)": 150.4, "r²SCAN-D4": 150.2, "ωB97M(2)": 149.0, "CCSD(T)": 154.2}, {"member": "Ag(OMe) (X = OMe, methoxo)", "ωB97M-V": 107.3, "PBE0-D3(BJ)": 110.3, "r²SCAN-D4": 111.1, "ωB97M(2)": 113.9, "CCSD(T)": 114.9}, {"member": "Ag(OEt) (X = OEt, ethoxo)", "ωB97M-V": 103.3, "PBE0-D3(BJ)": 106.2, "r²SCAN-D4": 106.5, "ωB97M(2)": 109.4, "CCSD(T)": 111.4}], "agreement": {"margin": 4.0, "all methods": {"on_each_member's_sign": {"agree": 6, "disagree": 0}, "on_each_pair's_order": {"agree": 12, "disagree": 0, "too_close_to_tell": 3}}, "PBE0-D3(BJ) against ωB97M-V": {"on_each_member's_sign": {"agree": 6, "disagree": 0}, "on_each_pair's_order": {"agree": 12, "disagree": 0, "too_close_to_tell": 3}, "mean_difference": 7.97, "mean_absolute_difference_as_percent_of_the_mean_size": 5.7, "mean_absolute_difference_in_changes_between_members_as_percent_of_their_mean_size": 12.4}, "r²SCAN-D4 against ωB97M-V": {"on_each_member's_sign": {"agree": 6, "disagree": 0}, "on_each_pair's_order": {"agree": 12, "disagree": 0, "too_close_to_tell": 3}, "mean_difference": 7.7, "mean_absolute_difference_as_percent_of_the_mean_size": 5.5, "mean_absolute_difference_in_changes_between_members_as_percent_of_their_mean_size": 12.3}, "ωB97M(2) against ωB97M-V": {"on_each_member's_sign": {"agree": 6, "disagree": 0}, "on_each_pair's_order": {"agree": 12, "disagree": 0, "too_close_to_tell": 3}, "mean_difference": 8.03, "mean_absolute_difference_as_percent_of_the_mean_size": 5.8, "mean_absolute_difference_in_changes_between_members_as_percent_of_their_mean_size": 4.4}, "CCSD(T) against ωB97M-V": {"on_each_member's_sign": {"agree": 6, "disagree": 0}, "on_each_pair's_order": {"agree": 12, "disagree": 0, "too_close_to_tell": 3}, "mean_difference": 12.4, "mean_absolute_difference_as_percent_of_the_mean_size": 8.9, "mean_absolute_difference_in_changes_between_members_as_percent_of_their_mean_size": 10.8}}}]}